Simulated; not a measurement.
{"material": "TiN(001) on Si-ended La₂SiO₅(010) (X1 oxyorthosilicate structure)", "family": "metal films on oxides and halides", "design": {"metal": "TiN(001)", "substrate": "La2SiO5(010):Si"}, "interface": "TiN(001) on Si-ended La₂SiO₅(010) (X1 oxyorthosilicate structure)", "metal_structure": "rock salt", "model": "A clean film on a clean face, at 0 K. It is strained to a common cell with at least six of its atoms to a layer, and never to a smaller one or a multiple of that, even where the two lattices match, so it usually meets the face at many different sites. The work of adhesion is the work to part them, or twice the metal's surface energy if that is less. The contact angle follows from it by the Young–Dupré equation.", "method": "r²SCAN+rVV10 with PAW at 450 eV, in the DFT code. The learned potential PET-MAD searched for the face's reconstruction and the film's placing, and DFT relaxed the lowest that it found, with the ceramic's lower half held and the film's outer layers rigid. There is no dipole correction. Each material's crystal and surface energy, and an insulator's band edges, were calculated once beforehand, and aren't among this design's timed runs.", "check_against_measurements": {"summary": "The work of adhesion was compared with published wetting, mostly read at second hand (Harding 1970, Ogino 1973, Li 1992, Gladkikh 2015, and others). Nearly all is of liquid drops, whose works were divided by 0.78, the median ratio of the liquids' measured tensions to the calculated surface energies. On 46 pairs, changes were 0.73 J/m² off, against 0.84 for predicting none, but changes of substrate alone were no better than predicting none, and Fe, Co and Ni on silica came out about 1 J/m² too low. So the least change is supported only for a change of metal. A single contact angle, fitted to all pairs, does better, at 0.60. Pairs that reacted in the laboratory were left out, though some are allowed here, such as Ti on MgO. The angle was not scored, and the height and the barrier are unchecked. Three pairs that were found later, on Y₂O₃ and BaTiO₃, were missed by 0.4 to 0.6 J/m², and leave those figures nearly as they are. Only 16 of the listed crystals were compared, so the rest are unchecked, as are films of Sb, Bi and compounds.", "properties": {"work of adhesion": {"bar": "missed, with an error in a change of 0.73 J/m² where at most 0.45 was allowed, and 73% of signs right where 80% were needed", "least_change_taken_as_resolved": "0.8 J/m²"}}, "failed": {"a work of adhesion's change between two substrates": "an error in a change of 0.68 J/m², against a bar of 0.45 and 0.60 for predicting no change"}}, "known_limit": "The work to part is the strained film's, while the metal's surface energy is the unstrained one. The contact angle, the cap on the work of adhesion and any interface energy therefore mix the two, and may be biased where the strain changes the film's area by over 5%, as it does in this cell. The size of that bias wasn't calculated.", "warnings": ["This face's ending names its highest atoms, or an ionic crystal's highest cation, which needn't make up its whole outer plane.", "The film is perfectly ordered, and none of its elements is let gather at a face. Its contact angle is only formal."], "work_of_adhesion_J_per_m2": 1.09, "work_to_part_J_per_m2": 1.09, "work_to_part_before_sides_relax_J_per_m2": 1.57, "work_to_part_by_PET_MAD_J_per_m2": 0.81, "given_back_as_sides_relax_J_per_m2": {"film": 0.17, "ceramic": 0.32}, "contact_angle_degrees": 113, "metal_surface_energy_J_per_m2": 1.78, "ceramic_surface_energy_mean_of_both_faces_J_per_m2": 1.41, "first_layer_above_highest_ceramic_atom_angstrom": 1.95, "first_layer_to_nearest_ceramic_atom": {"N–La": {"least_angstrom": 2.64, "mean_angstrom": 3.65, "film_atoms": 13, "film_atoms_near_the_least": 4, "near_means_within_angstrom": 0.35}, "N–O": {"least_angstrom": 2.67, "mean_angstrom": 2.94, "film_atoms": 13, "film_atoms_near_the_least": 8, "near_means_within_angstrom": 0.35}, "N–Si": {"least_angstrom": 2.83, "mean_angstrom": 3.76, "film_atoms": 13, "film_atoms_near_the_least": 4, "near_means_within_angstrom": 0.35}, "Ti–La": {"least_angstrom": 3.13, "mean_angstrom": 3.72, "film_atoms": 13, "film_atoms_near_the_least": 4, "near_means_within_angstrom": 0.35}, "Ti–O": {"least_angstrom": 2.03, "mean_angstrom": 2.69, "film_atoms": 13, "film_atoms_near_the_least": 6, "near_means_within_angstrom": 0.35}, "Ti–Si": {"least_angstrom": 3.15, "mean_angstrom": 3.73, "film_atoms": 13, "film_atoms_near_the_least": 6, "near_means_within_angstrom": 0.35}}, "in_the_top_angstrom_of_a_cell_of_the_bare_face": "4 O and 1 Si", "area_angstrom2": 123.8, "film_principal_strains": [0.0542, 0.0124], "angle_as_laid_between_film_shortest_in_plane_bond_and_face_shortest_repeat_degrees": 17.7, "k_mesh": [4, 2, 1], "electron_barrier_with_HSE06_edges_eV": 1.2, "ceramic_HSE06_gap_on_its_mesh_eV": 6.28, "barrier_range_over_the_middle_atoms_eV": 0.86, "barrier_definition": "The bulk's HSE06 conduction edge, lined up on the electrostatic potential at the slab's middle atoms, less the slab's r²SCAN+rVV10 Fermi level. The range is the span of those atoms' line-ups. That span is between single sites of a thin, relaxed slab, and isn't the mean's error. In 173 test designs the innermost atoms alone moved the mean by at most about 0.25 eV.", "bulk_HSE06_and_r2SCAN_edges_seconds_on_16_CPUs": 377, "crystals": ["La₂SiO₅ is indexed in P21/c, with a = 9.288 Å, b = 7.463 Å, c = 7.031 Å, β = 108.5°, as DFT relaxed it. It started from the Materials Project's entry mp-5152, which PET-MAD relaxed first."], "structure_relaxed_by_PET_MAD": {"cell_angstrom": [[7.031, 0.0, 0.0], [1.126, 17.612, 0.0], [0.0, 0.0, 33.449]], "elements": ["La", "La", "O", "O", "O", "O", "La", "La", "O", "O", "O", "O", "La", "La", "O", "O", "O", "O", "La", "La", "Si", "Si", "O", "O", "O", "O", "O", "O", "O", "O", "Si", "Si", "La", "La", "O", "O", "O", "O", "La", "La", "O", "O", "O", "O", "La", "La", "O", "O", "O", "O", "La", "La", "Si", "Si", "O", "O", "O", "O", "O", "O", "O", "O", "Si", "Si", "La", "La", "O", "O", "O", "O", "La", "La", "O", "O", "O", "O", "La", "La", "O", "O", "O", "O", "La", "La", "Si", "Si", "O", "O", "O", "O", "O", "O", "O", "O", "Si", "Si", "La", "La", "O", "O", "O", "O", "La", "La", "O", "O", "O", "O", "La", "La", "O", "O", "O", "O", "La", "La", "Si", "Si", "O", "O", "O", "O", "O", "O", "O", "O", "Si", "Si", "Ti", "Ti", "Ti", "Ti", "Ti", "Ti", "Ti", "Ti", "Ti", "Ti", "Ti", "Ti", "Ti", "N", "N", "N", "N", "N", "N", "N", "N", "N", "N", "N", "N", "N", "Ti", "Ti", "Ti", "Ti", "Ti", "Ti", "Ti", "Ti", "Ti", "Ti", "Ti", "Ti", "Ti", "N", "N", "N", "N", "N", "N", "N", "N", "N", "N", "N", "N", "N", "Ti", "Ti", "Ti", "Ti", "Ti", "Ti", "Ti", "Ti", "Ti", "Ti", "Ti", "Ti", "Ti", "N", "N", "N", "N", "N", "N", "N", "N", "N", "N", "N", "N", "N", "Ti", "Ti", "Ti", "Ti", "Ti", "Ti", "Ti", "Ti", "Ti", "Ti", "Ti", "Ti", "Ti", "N", "N", "N", "N", "N", "N", "N", "N", "N", "N", "N", "N", "N"], "positions_angstrom": [[7.262, 4.058, 5.5], [4.309, 12.864, 5.5], [2.552, 3.244, 5.532], [6.63, 12.05, 5.532], [5.361, 5.214, 5.526], [2.408, 14.02, 5.526], [2.354, 1.111, 5.811], [6.432, 9.917, 5.811], [1.194, 8.275, 6.487], [5.273, 17.081, 6.487], [4.222, 10.434, 5.527], [0.144, 1.628, 5.527], [5.957, 1.136, 7.429], [3.004, 9.942, 7.429], [1.504, 5.578, 7.096], [5.582, 14.384, 7.096], [6.211, 3.433, 7.473], [3.258, 12.239, 7.473], [3.935, 4.529, 7.015], [0.982, 13.335, 7.015], [1.456, 7.134, 7.601], [5.534, 15.94, 7.601], [3.751, 1.999, 7.805], [0.798, 10.805, 7.805], [1.385, 1.006, 8.055], [5.464, 9.812, 8.055], [2.86, 7.541, 8.376], [6.939, 16.347, 8.376], [7.349, 7.122, 8.813], [4.396, 15.928, 8.813], [2.566, 1.809, 8.922], [6.645, 10.615, 8.922], [7.137, 4.657, 9.191], [4.184, 13.463, 9.191], [4.874, 5.478, 9.228], [1.921, 14.284, 9.228], [2.184, 3.332, 9.354], [6.262, 12.138, 9.354], [5.084, 7.829, 9.542], [2.131, 16.635, 9.542], [6.316, 0.836, 10.131], [3.363, 9.642, 10.131], [2.873, 0.88, 10.206], [6.952, 9.686, 10.206], [1.556, 7.848, 10.911], [5.635, 16.654, 10.911], [5.946, 3.371, 11.02], [2.994, 12.177, 11.02], [1.389, 5.478, 11.103], [5.468, 14.284, 11.103], [3.622, 4.504, 10.999], [7.7, 13.31, 10.999], [6.129, 1.794, 11.424], [3.176, 10.6, 11.424], [3.756, 7.014, 11.508], [7.834, 15.82, 11.508], [6.229, 7.628, 11.762], [3.276, 16.434, 11.762], [4.873, 1.211, 12.289], [1.92, 10.017, 12.289], [0.327, 1.808, 12.521], [4.405, 10.614, 12.521], [4.974, 7.032, 12.609], [2.021, 15.838, 12.609], [0.476, 4.344, 12.936], [4.532, 13.161, 12.974], [2.71, 3.418, 12.97], [6.785, 12.244, 13.036], [5.188, 5.492, 13.064], [2.208, 14.289, 13.075], [2.562, 1.049, 13.018], [6.606, 9.853, 13.057], [1.051, 8.001, 13.976], [4.727, 16.682, 14.565], [4.668, 7.988, 13.869], [1.705, 16.772, 13.876], [6.164, 1.147, 14.76], [3.044, 9.93, 14.666], [1.804, 5.534, 14.788], [5.826, 14.267, 14.938], [6.313, 3.508, 14.814], [3.254, 12.307, 14.837], [3.993, 4.266, 14.801], [0.961, 13.085, 14.894], [1.47, 7.069, 15.211], [5.595, 15.764, 15.571], [3.943, 1.868, 15.151], [0.844, 10.612, 15.416], [1.497, 1.206, 15.262], [5.386, 10.124, 15.364], [2.674, 7.813, 16.036], [6.96, 16.497, 16.122], [7.346, 6.9, 16.38], [4.667, 15.47, 16.907], [2.69, 1.783, 16.175], [6.561, 10.571, 16.378], [7.286, 4.437, 16.838], [4.193, 13.021, 16.891], [4.88, 5.245, 16.846], [1.943, 14.06, 16.926], [2.542, 3.278, 16.753], [6.495, 12.056, 17.037], [5.079, 7.493, 16.212], [2.522, 16.349, 16.19], [6.729, 1.844, 17.218], [3.385, 10.77, 17.345], [2.921, 0.685, 17.354], [6.505, 9.428, 17.572], [1.742, 7.754, 18.488], [6.531, 16.74, 18.698], [6.314, 3.697, 18.946], [3.266, 12.463, 19.244], [1.977, 5.503, 18.384], [6.49, 14.601, 19.461], [3.718, 4.255, 18.722], [7.94, 13.095, 18.881], [6.886, 2.185, 18.796], [3.378, 10.839, 18.966], [4.309, 8.085, 18.325], [2.111, 16.968, 18.485], [6.596, 8.028, 19.632], [4.516, 17.514, 19.67], [6.139, 1.11, 19.703], [2.246, 9.839, 19.552], [1.537, 1.964, 19.188], [4.918, 10.36, 19.518], [5.534, 8.959, 18.898], [2.134, 0.437, 18.838], [9.24, 9.253, 21.696], [6.473, 7.787, 21.675], [10.687, 6.478, 21.786], [10.556, 13.18, 21.695], [7.763, 11.842, 21.886], [12.08, 10.517, 21.751], [9.135, 15.923, 21.773], [6.277, 14.577, 21.59], [10.387, 19.99, 21.754], [7.562, 18.638, 21.71], [11.803, 17.318, 21.702], [9.001, 22.71, 21.759], [13.315, 21.351, 21.812], [8.603, 7.143, 21.542], [5.778, 5.763, 21.62], [11.146, 22.034, 21.489], [9.898, 11.212, 21.742], [7.134, 9.887, 21.69], [11.364, 8.474, 21.64], [8.453, 13.86, 21.531], [12.704, 12.53, 21.615], [9.709, 17.959, 21.67], [6.943, 16.612, 21.573], [11.179, 15.248, 21.614], [8.311, 20.686, 21.686], [12.509, 19.368, 21.697], [11.361, 8.488, 23.749], [8.551, 7.157, 23.721], [5.77, 5.806, 23.752], [12.647, 12.592, 23.742], [9.941, 11.186, 23.784], [7.096, 9.797, 23.775], [11.263, 15.236, 23.727], [8.413, 13.922, 23.73], [12.514, 19.321, 23.759], [9.746, 17.977, 23.762], [6.929, 16.596, 23.721], [11.114, 22.026, 23.715], [8.344, 20.656, 23.77], [9.234, 9.168, 23.732], [6.441, 7.805, 23.73], [10.671, 6.455, 23.734], [10.547, 13.232, 23.716], [7.765, 11.872, 23.785], [12.031, 10.519, 23.754], [9.096, 15.934, 23.728], [6.312, 14.582, 23.692], [10.43, 20.004, 23.738], [7.62, 18.638, 23.748], [11.866, 17.29, 23.736], [9.009, 22.716, 23.724], [13.242, 21.36, 23.756], [9.214, 9.164, 25.836], [6.423, 7.809, 25.836], [10.663, 6.455, 25.836], [10.555, 13.228, 25.836], [7.764, 11.874, 25.836], [12.005, 10.519, 25.836], [9.106, 15.938, 25.836], [6.315, 14.583, 25.836], [10.448, 20.002, 25.836], [7.657, 18.648, 25.836], [11.897, 17.293, 25.836], [8.998, 22.712, 25.836], [13.238, 21.357, 25.836], [8.543, 7.132, 25.836], [5.752, 5.777, 25.836], [11.118, 22.034, 25.836], [9.884, 11.196, 25.836], [7.094, 9.842, 25.836], [11.334, 8.487, 25.836], [8.435, 13.906, 25.836], [12.676, 12.551, 25.836], [9.777, 17.97, 25.836], [6.986, 16.615, 25.836], [11.226, 15.261, 25.836], [8.327, 20.68, 25.836], [12.568, 19.325, 25.836], [11.334, 8.487, 27.949], [8.543, 7.132, 27.949], [5.752, 5.777, 27.949], [12.676, 12.551, 27.949], [9.884, 11.196, 27.949], [7.094, 9.842, 27.949], [11.226, 15.261, 27.949], [8.435, 13.906, 27.949], [12.568, 19.325, 27.949], [9.777, 17.97, 27.949], [6.986, 16.615, 27.949], [11.118, 22.034, 27.949], [8.327, 20.68, 27.949], [9.214, 9.164, 27.949], [6.423, 7.809, 27.949], [10.663, 6.455, 27.949], [10.555, 13.228, 27.949], [7.764, 11.874, 27.949], [12.005, 10.519, 27.949], [9.106, 15.938, 27.949], [6.315, 14.583, 27.949], [10.448, 20.002, 27.949], [7.657, 18.648, 27.949], [11.897, 17.293, 27.949], [8.998, 22.712, 27.949], [13.238, 21.357, 27.949]]}, "structure_relaxed_by_DFT": {"cell_angstrom": [[7.031, 0.0, 0.0], [1.126, 17.612, 0.0], [0.0, 0.0, 33.449]], "elements": ["La", "La", "O", "O", "O", "O", "La", "La", "O", "O", "O", "O", "La", "La", "O", "O", "O", "O", "La", "La", "Si", "Si", "O", "O", "O", "O", "O", "O", "O", "O", "Si", "Si", "La", "La", "O", "O", "O", "O", "La", "La", "O", "O", "O", "O", "La", "La", "O", "O", "O", "O", "La", "La", "Si", "Si", "O", "O", "O", "O", "O", "O", "O", "O", "Si", "Si", "La", "La", "O", "O", "O", "O", "La", "La", "O", "O", "O", "O", "La", "La", "O", "O", "O", "O", "La", "La", "Si", "Si", "O", "O", "O", "O", "O", "O", "O", "O", "Si", "Si", "La", "La", "O", "O", "O", "O", "La", "La", "O", "O", "O", "O", "La", "La", "O", "O", "O", "O", "La", "La", "Si", "Si", "O", "O", "O", "O", "O", "O", "O", "O", "Si", "Si", "Ti", "Ti", "Ti", "Ti", "Ti", "Ti", "Ti", "Ti", "Ti", "Ti", "Ti", "Ti", "Ti", "N", "N", "N", "N", "N", "N", "N", "N", "N", "N", "N", "N", "N", "Ti", "Ti", "Ti", "Ti", "Ti", "Ti", "Ti", "Ti", "Ti", "Ti", "Ti", "Ti", "Ti", "N", "N", "N", "N", "N", "N", "N", "N", "N", "N", "N", "N", "N", "Ti", "Ti", "Ti", "Ti", "Ti", "Ti", "Ti", "Ti", "Ti", "Ti", "Ti", "Ti", "Ti", "N", "N", "N", "N", "N", "N", "N", "N", "N", "N", "N", "N", "N", "Ti", "Ti", "Ti", "Ti", "Ti", "Ti", "Ti", "Ti", "Ti", "Ti", "Ti", "Ti", "Ti", "N", "N", "N", "N", "N", "N", "N", "N", "N", "N", "N", "N", "N"], "positions_angstrom": [[7.262, 4.058, 5.5], [4.309, 12.864, 5.5], [2.552, 3.244, 5.532], [6.63, 12.05, 5.532], [5.361, 5.214, 5.526], [2.408, 14.02, 5.526], [2.354, 1.111, 5.811], [6.432, 9.917, 5.811], [1.194, 8.275, 6.487], [5.273, 17.081, 6.487], [4.222, 10.434, 5.527], [0.144, 1.628, 5.527], [5.957, 1.136, 7.429], [3.004, 9.942, 7.429], [1.504, 5.578, 7.096], [5.582, 14.384, 7.096], [6.211, 3.433, 7.473], [3.258, 12.239, 7.473], [3.935, 4.529, 7.015], [0.982, 13.335, 7.015], [1.456, 7.134, 7.601], [5.534, 15.94, 7.601], [3.751, 1.999, 7.805], [0.798, 10.805, 7.805], [1.385, 1.006, 8.055], [5.464, 9.812, 8.055], [2.86, 7.541, 8.376], [6.939, 16.347, 8.376], [7.349, 7.122, 8.813], [4.396, 15.928, 8.813], [2.566, 1.809, 8.922], [6.645, 10.615, 8.922], [7.137, 4.657, 9.191], [4.184, 13.463, 9.191], [4.874, 5.478, 9.228], [1.921, 14.284, 9.228], [2.184, 3.332, 9.354], [6.262, 12.138, 9.354], [5.084, 7.829, 9.542], [2.131, 16.635, 9.542], [6.316, 0.836, 10.131], [3.363, 9.642, 10.131], [2.873, 0.88, 10.206], [6.952, 9.686, 10.206], [1.556, 7.848, 10.911], [5.635, 16.654, 10.911], [5.946, 3.371, 11.02], [2.994, 12.177, 11.02], [1.389, 5.478, 11.103], [5.468, 14.284, 11.103], [3.622, 4.504, 10.999], [7.7, 13.31, 10.999], [6.129, 1.794, 11.424], [3.176, 10.6, 11.424], [3.756, 7.014, 11.508], [7.834, 15.82, 11.508], [6.229, 7.628, 11.762], [3.276, 16.434, 11.762], [4.873, 1.211, 12.289], [1.92, 10.017, 12.289], [0.327, 1.808, 12.521], [4.405, 10.614, 12.521], [4.974, 7.032, 12.609], [2.021, 15.838, 12.609], [0.47, 4.334, 12.963], [4.545, 13.147, 13.003], [2.716, 3.427, 12.914], [6.808, 12.247, 12.984], [5.184, 5.483, 13.04], [2.218, 14.284, 13.057], [2.558, 1.042, 13.042], [6.613, 9.845, 13.095], [1.07, 7.993, 13.901], [4.868, 16.739, 14.379], [4.685, 7.994, 13.864], [1.731, 16.787, 13.867], [6.134, 1.15, 14.771], [3.061, 9.954, 14.714], [1.803, 5.532, 14.732], [5.879, 14.29, 14.844], [6.288, 3.519, 14.794], [3.286, 12.35, 14.841], [3.973, 4.278, 14.822], [0.988, 13.078, 14.918], [1.461, 7.072, 15.162], [5.634, 15.798, 15.451], [3.914, 1.894, 15.152], [0.85, 10.606, 15.396], [1.476, 1.231, 15.216], [5.411, 10.137, 15.292], [2.656, 7.819, 15.998], [6.981, 16.512, 16.074], [7.317, 6.894, 16.302], [4.661, 15.518, 16.758], [2.643, 1.81, 16.164], [6.552, 10.579, 16.352], [7.242, 4.464, 16.859], [4.222, 13.106, 16.95], [4.868, 5.266, 16.793], [1.987, 14.114, 16.848], [2.478, 3.303, 16.726], [6.494, 12.073, 16.989], [5.062, 7.488, 16.21], [2.506, 16.374, 16.19], [6.706, 1.822, 17.167], [3.448, 10.791, 17.241], [2.858, 0.683, 17.318], [6.469, 9.418, 17.524], [1.71, 7.736, 18.526], [6.499, 16.721, 18.654], [6.248, 3.656, 18.934], [3.302, 12.457, 19.173], [1.844, 5.475, 18.361], [6.359, 14.57, 19.349], [3.629, 4.265, 18.801], [7.946, 13.143, 18.934], [6.845, 2.158, 18.749], [3.378, 10.837, 18.865], [4.252, 8.089, 18.295], [2.089, 16.941, 18.473], [6.554, 7.995, 19.555], [4.509, 17.524, 19.603], [6.11, 1.072, 19.642], [2.199, 9.893, 19.431], [1.495, 1.959, 19.155], [4.898, 10.354, 19.457], [5.496, 8.946, 18.853], [2.097, 0.432, 18.821], [9.209, 9.246, 21.622], [6.547, 7.757, 21.595], [10.698, 6.494, 21.657], [10.59, 13.115, 21.593], [7.724, 11.832, 21.769], [12.059, 10.477, 21.68], [9.173, 15.872, 21.656], [6.155, 14.609, 21.51], [10.322, 20.009, 21.656], [7.603, 18.571, 21.64], [11.825, 17.34, 21.634], [8.98, 22.717, 21.644], [13.37, 21.297, 21.7], [8.604, 7.138, 21.414], [5.786, 5.744, 21.541], [11.159, 22.005, 21.383], [9.919, 11.184, 21.664], [7.122, 9.86, 21.622], [11.353, 8.467, 21.583], [8.448, 13.833, 21.437], [12.695, 12.509, 21.532], [9.694, 17.94, 21.597], [6.91, 16.595, 21.482], [11.176, 15.23, 21.536], [8.335, 20.664, 21.61], [12.524, 19.343, 21.642], [11.356, 8.461, 23.666], [8.561, 7.142, 23.621], [5.76, 5.793, 23.67], [12.645, 12.58, 23.653], [9.921, 11.166, 23.696], [7.088, 9.786, 23.696], [11.245, 15.226, 23.656], [8.425, 13.893, 23.607], [12.515, 19.311, 23.68], [9.761, 17.943, 23.673], [6.914, 16.582, 23.63], [11.141, 22.016, 23.584], [8.328, 20.649, 23.685], [9.226, 9.154, 23.638], [6.438, 7.789, 23.638], [10.67, 6.439, 23.616], [10.545, 13.21, 23.614], [7.753, 11.859, 23.68], [12.022, 10.504, 23.661], [9.091, 15.91, 23.613], [6.305, 14.569, 23.595], [10.425, 19.991, 23.635], [7.629, 18.614, 23.651], [11.862, 17.279, 23.652], [9.014, 22.703, 23.613], [13.245, 21.343, 23.649], [9.208, 9.149, 25.735], [6.417, 7.794, 25.735], [10.657, 6.44, 25.735], [10.549, 13.213, 25.735], [7.758, 11.859, 25.735], [11.999, 10.504, 25.735], [9.1, 15.923, 25.735], [6.309, 14.568, 25.735], [10.442, 19.987, 25.735], [7.651, 18.632, 25.735], [11.891, 17.278, 25.735], [8.992, 22.697, 25.735], [13.233, 21.342, 25.735], [8.537, 7.117, 25.735], [5.746, 5.762, 25.735], [11.112, 22.02, 25.735], [9.879, 11.181, 25.735], [7.088, 9.826, 25.735], [11.328, 8.472, 25.735], [8.429, 13.891, 25.735], [12.67, 12.536, 25.735], [9.771, 17.955, 25.735], [6.98, 16.6, 25.735], [11.22, 15.246, 25.735], [8.322, 20.665, 25.735], [12.562, 19.31, 25.735], [11.328, 8.472, 27.847], [8.537, 7.117, 27.847], [5.746, 5.762, 27.847], [12.67, 12.536, 27.847], [9.879, 11.181, 27.847], [7.088, 9.826, 27.847], [11.22, 15.246, 27.847], [8.429, 13.891, 27.847], [12.562, 19.31, 27.847], [9.771, 17.955, 27.847], [6.98, 16.6, 27.847], [11.112, 22.019, 27.847], [8.321, 20.665, 27.847], [9.208, 9.149, 27.847], [6.417, 7.794, 27.847], [10.657, 6.44, 27.847], [10.549, 13.213, 27.847], [7.758, 11.859, 27.847], [11.999, 10.504, 27.847], [9.1, 15.923, 27.847], [6.309, 14.568, 27.847], [10.442, 19.987, 27.847], [7.651, 18.632, 27.847], [11.891, 17.278, 27.847], [8.992, 22.697, 27.847], [13.233, 21.342, 27.847]]}, "run_times": ["search of a film's placings with PET-MAD (232 atoms): 244 s on 16 vCPUs (AMD EPYC).", "r²SCAN+rVV10 relaxation of a slab, 5 runs (104 to 232 atoms): 181 to 1,591 s each on 16 vCPUs (AMD EPYC, Intel Xeon).", "r²SCAN+rVV10 levels of a slab (232 atoms): 264 s on 16 vCPUs (AMD EPYC)."]}